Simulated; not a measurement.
{"formula": "V2O5", "space_group": "Cc", "property": "surface energy and band edges", "of": {"face": "(1 1 0)", "terminations": ["O, with VO2 at 0.22 Å beneath it as cut", "O, with O at 0.11 Å and V at 0.57 Å beneath it as cut"]}, "method": {"name": "r²SCAN on a slab", "program": "dft"}, "notes": ["The cut breaks 5.3 V–O (1.71 to 1.86 Å) bonds per nm², for the two new faces together.", "The slab's two sides differ, so its energy and stress are their means, and any pair of numbers is in the order of the terminations.", "The slab is bare and stoichiometric. A learned potential (PET-OMat) chose its cut.", "The remaining notes are on the crystal's structure and ground state.", "The gap in r²SCAN is typically 20 to 30% too narrow, by our tests."], "caution": "Some of these results are doubtful; see the notes after them.", "structure": {"cell": {"a": 7.603, "b": 7.31, "c": 7.568, "beta": 116.41}, "sites": [["V", "4a", 0, 0.1266, 0], ["V", "4a", 0.2024, 0.2708, 0.7061], ["O", "4a", 0.1191, 0.2632, 0.9038], ["O", "4a", 0.1623, -0.0197, 0.1732], ["O", "4a", 0.3306, 0.5039, 0.3222], ["O", "4a", 0.3906, 0.245, 0.6119], ["O", "4a", 0.5167, 0.1575, 0.0203]], "relaxed_in": "r²SCAN", "starting_structure": "a calculated one from the Open Quantum Materials Database", "slab": {"atoms": 70, "thickness_A": 24.9, "surface_cell": {"a": 5.27, "b": 7.57, "gamma": 108.7}}}, "values": {"mean_surface_energy_J_per_m2": null, "ionisation_energy_eV": null, "electron_affinity_eV": null}, "ground_state": {"method": "r²SCAN", "program": "dft", "energy_above_hull_meV_per_atom": 15, "magnetic_order": "none"}, "notes_on_the_results": {"notes": ["As cut, the slab has an electric field inside, from a polar cut or from charge that passes between its sides, and it wasn't relaxed. Another termination of this face needn't have one. Such a field tilts a slab's levels, and makes its energy depend on its thickness. So its figures are unreliable, and none is given as a value.", "The remaining notes are on the crystal's structure and ground state.", "The crystal lies 15 meV per atom above another structure of this formula, one from our own calculations in space group P4/n."], "on_the_method": {"known_error": "None applies, since it gives no value."}}, "run_times": {"this_property": ["The learned potential PET-OMat, first guess at the structure, which DFT may not use (14 atoms): 14 s on 4 vCPUs (AMD EPYC).", "The learned potential PET-OMat, screening and relaxations of candidate slabs, 2 runs (at most 128 atoms): 6.7 min (1 face) and 21 min (13 faces) on 16 vCPUs (AMD EPYC).", "r²SCAN single point, 8 runs: from 36 s (70 atoms, 8 k-points, cell with vacuum) to 4.8 min (70 atoms, 88 k-points, cell with vacuum) on 16 vCPUs (AMD EPYC), summing to 18 min.", "r²SCAN single point, 2 runs (14 atoms): 16 s (60 k-points) and 19 s (56 k-points) on 4 vCPUs (AMD EPYC).", "r²SCAN single point with band energies, 2 runs (14 atoms, bands at 1 k-point): 13 s (45 k-points) and 15 s (63 k-points) on 4 vCPUs (AMD EPYC).", "HSE06 single point with band energies (14 atoms, 63 k-points, bands at 2 k-points): 28 s on 16 vCPUs (AMD EPYC).", "Together these used 12 vCPU-hours.", "These runs were for 3 cuts of its faces together."]}}